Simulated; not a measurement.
{"film": "amorphous SiO₂", "guest": "Bi", "charge": "0", "method": "Plane-wave PAW DFT in our DFT code, at Γ, in fixed periodic cells with one added atom of the guest. Many starts were proposed by a learned potential, and r²SCAN found every structure here, with a cutoff of 330 eV, coarse grids and a held total spin. Energies are single points at those structures, with a free spin and the program's search for lower electronic states, in r²SCAN, r²SCAN+rVV10 and PBEsol at 570 eV, and in HSE06 and DD-PBE0 at 510 eV. (The cutoffs are smooth, and the program's warnings quote their upper ends, 10% higher.) Another method may prefer another site, spin or path than r²SCAN's. DD-PBE0 is PBE0 with 1/ε∞ of exact exchange, here 0.47. A full shell with a wide gap was tested for a magnetic state only in r²SCAN. There is no spin–orbit coupling, and no thermal or zero-point term. A cell's highest filled and lowest empty Kohn–Sham levels are given where they lie at the guest, shifted for its images, which can put them outside the gap.", "cells": "The film is modelled by 6 periodic cells, with no surface, which were chosen from 12 for a low energy, a wide gap and few dangling bonds. First the learned potential PET-MAD-S 1.6 quenched them from the melt at a median rate of about 80 K/ps, with springs to keep hot anions from pairing. r²SCAN, in an earlier build of our DFT code, then aged each by keeping whichever of over 100 local disturbances lowered it, and r²SCAN+rVV10 relaxed it to zero stress. This record uses 4 of them.", "check_against_measurements": "This film and charge haven't been checked. In the method's main check, which it missed, singly charged ions' barriers in SiO₂ and As₂Se₃ were about a quarter too low. Six looser comparisons were from 56% too low to 31% too high, and four disputed or doubtful measurements were missed by factors of 2 to 9.", "known_errors": "Cells' barriers scatter by a median 21% of their mean. A missed chain leaves a barrier too high, and a missed site too low. Searched twice as hard from another seed, 11 barriers under 2.8 eV moved by a mean of 7% (37% at worst). Higher ones are usually too high: 11 moved by a mean of 12% (39% at worst), mostly downwards. The RPA, at r²SCAN's structures, differed from 113 full shells' barriers by a mean of 4%, and VASP's r²SCAN from 14 barriers by 1%. In cells four times as large, 9 barriers at charge +1 moved by a mean of 1.4%, and 3 other saddles weren't found again. Real films have rarer and deeper traps, and other defects, than a few small cells do.", "film_alone": {"atoms_in_a_cell": {"O": 72, "Si": 36}, "density_g_per_cm3": 2.24, "r²SCAN_permittivity_at_Γ_as_a_median_of_three_cells": {"static": 3.82, "optical": 2.14}, "gap_at_Γ_eV": {"r²SCAN": 6.39, "r²SCAN+rVV10": 6.27, "PBEsol": 5.66, "HSE06": 7.5, "DD-PBE0": 10.58}}, "definitions": "A cell's barrier is the highest top on the lowest chain of hops found that takes the guest from its lowest site to a site at least 10 Å away, and counts from the lowest site. The search, in r²SCAN, pulled the guest from the low sites in many directions, ran elastic bands between some of them, converged the saddles that mattered, and relaxed to both sides of each. The other methods were run only at the first site and r²SCAN's one or two highest tops, so they can miss their own highest. It's that atom's own barrier, with no field and no other defect. The charge is the whole cell's, and the barrier has no correction for its images. The film's strain energy is that of its atoms as they stand, with the guest taken away, over the untouched film. Its lasting change compares the last site with the first, each emptied and relaxed. Two of the film's atoms count as bonded up to 0.33 Å over their covalent radii's sum, unless both are Si, Ge, B or P and they share two or more N, O or C neighbours. A bond is listed as broken or made only if their distance also changes by over 0.5 Å, and a metal's contacts with metals, Si or Ge aren't listed.", "this_charge's_mean_energy_over_the_stablest_at_mid-gap_eV": {"r²SCAN": 0.0, "HSE06": 0.08}, "mean_barrier_eV": {"r²SCAN": 2.18, "r²SCAN+rVV10": 2.13, "PBEsol": 1.79, "HSE06": 2.23, "DD-PBE0": 2.3}, "methods_spread_percent_of_r²SCAN's": 23, "methods_agree_on_the_cells'_order": true, "rates": {"about": "log₁₀ of the rate a second of such a move, from each method's mean barrier, with an assumed prefactor of 10¹³ a second, no field, and the film and the charge unchanged. An error of 0.2 eV is 1.5 powers of ten at 400 °C.", "100 °C": {"r²SCAN": -16.4, "r²SCAN+rVV10": -15.8, "PBEsol": -11.2, "HSE06": -17.1, "DD-PBE0": -18.1, "r²SCAN's_slowest_and_fastest_cells": [-24.8, -3.2]}, "400 °C": {"r²SCAN": -3.3, "r²SCAN+rVV10": -2.9, "PBEsol": -0.4, "HSE06": -3.7, "DD-PBE0": -4.2, "r²SCAN's_slowest_and_fastest_cells": [-7.9, 4.0]}}, "by_cell": {"cell 1": {"search": "178 pulls and 5 bands met 14 sites and 9 converged saddles, in 4,613 force calls, of which the last 3,879 gained little or nothing.", "barrier_eV": {"r²SCAN+rVV10": 2.41, "PBEsol": 1.96, "HSE06": 2.53, "DD-PBE0": 2.75}, "r²SCAN": {"lowest_site": {"film's_bonds_changed": "none", "neighbours_Å": "none (the nearest is O at 3.14)", "guest's_Bader_charge_e": 0.13, "cell's_moment_μB": 3.0, "guest's_Hirshfeld_moment_μB": 2.42, "highest_filled_level": {"over_the_film's_valence_edge_eV": 3.69, "share_on_the_guest": 0.72}, "lowest_empty_level": {"over_the_film's_valence_edge_eV": 5.66, "share_on_the_guest": 0.71}, "film's_strain_energy_eV": 0.07, "atoms_within_3.6_Å_of_the_guest_xyz": "O 2.32 2.07 -0.49; O -2.79 -0.61 -1.40; O 2.20 1.57 2.04; O 0.23 -2.81 2.02; O -2.64 0.98 2.24"}, "highest_top": {"distance_from_the_lowest_site_Å": 8.4, "film's_bonds_changed_since_then": "none", "neighbours_Å": "Si 2.86", "guest's_Bader_charge_e": 0.25, "cell's_moment_μB": 3.0, "guest's_Hirshfeld_moment_μB": 1.97, "highest_filled_level": {"over_the_film's_valence_edge_eV": 3.39, "share_on_the_guest": 0.57}, "lowest_empty_level": {"over_the_film's_valence_edge_eV": 5.02, "share_on_the_guest": 0.66}, "film's_strain_energy_eV": 1.43, "atoms_within_3.6_Å_of_the_guest_xyz": "O 0.52 2.36 -1.43; O -1.26 -0.03 -2.54; Si -0.51 1.45 -2.41; O 0.31 -1.74 2.25; Si -0.51 -2.80 1.36; O 0.18 -3.20 -0.05; O -2.02 -2.21 1.16; O 1.33 0.81 2.84; O 0.86 2.90 1.19; Si 1.48 -0.79 2.87; O -1.08 1.71 2.74; Si 0.49 2.18 2.59; O 0.15 -2.26 -2.58; Si 0.34 3.46 -0.25; O 2.38 -2.38 -1.14; Si 0.96 -3.11 -1.46; O 2.79 -1.08 1.96"}, "hops": [{"top_eV": 1.19, "neighbours_at_the_top_Å": "none (the nearest is O at 2.87)", "next_site_eV": 0.74, "neighbours_there_Å": "none (the nearest is O at 2.93)", "guest_moves_Å": 5.8, "film's_largest_move_Å": 0.4}, {"neighbours_at_the_top_Å": "Si 2.86", "next_site_eV": 0.99, "neighbours_there_Å": "none (the nearest is O at 2.98)", "guest_moves_Å": 4.9, "film's_largest_move_Å": 0.8}], "film's_bonds_changed_at_the_end": "none", "lasting_change_in_the_film_eV": 0.0}}, "cell 2": {"search": "122 pulls and 2 bands met 8 sites and 4 converged saddles, in 2,323 force calls, until nothing was left to try.", "barrier_eV": {"r²SCAN": 2.8, "r²SCAN+rVV10": 2.73, "PBEsol": 2.34, "HSE06": 2.83, "DD-PBE0": 2.82}, "r²SCAN": {"lowest_site": {"film's_bonds_changed": "none", "neighbours_Å": "none (the nearest is O at 3.58)", "guest's_Bader_charge_e": 0.11, "cell's_moment_μB": 3.0, "guest's_Hirshfeld_moment_μB": 2.55, "highest_filled_level": {"over_the_film's_valence_edge_eV": 3.06, "share_on_the_guest": 0.8}, "lowest_empty_level": {"over_the_film's_valence_edge_eV": 5.39, "share_on_the_guest": 0.74}, "film's_strain_energy_eV": 0.01, "atoms_within_3.6_Å_of_the_guest_xyz": "O -1.36 3.30 -0.28"}, "highest_top": {"distance_from_the_lowest_site_Å": 3.9, "film's_bonds_changed_since_then": "none", "neighbours_Å": "Si 2.92", "guest's_Bader_charge_e": 0.22, "cell's_moment_μB": 3.0, "guest's_Hirshfeld_moment_μB": 2.11, "highest_filled_level": {"over_the_film's_valence_edge_eV": 4.15, "share_on_the_guest": 0.52}, "lowest_empty_level": {"over_the_film's_valence_edge_eV": 5.31, "share_on_the_guest": 0.7}, "film's_strain_energy_eV": 1.29, "atoms_within_3.6_Å_of_the_guest_xyz": "O 0.92 -2.59 0.20; O -2.61 0.88 0.27; O 2.72 -0.67 0.13; Si -1.83 2.28 -0.06; O -1.12 2.45 -1.53; O -0.83 2.82 1.10; O 2.61 1.99 -0.76; Si 2.50 -2.27 -0.01; Si 3.34 0.82 0.13; O -1.56 -3.09 -0.88"}, "hops": [{"top_eV": 2.8, "neighbours_at_the_top_Å": "Si 2.92", "next_site_eV": 1.07, "neighbours_there_Å": "none (the nearest is O at 2.94)", "guest_moves_Å": 6.3, "film's_largest_move_Å": 0.7}, {"top_eV": 1.46, "neighbours_at_the_top_Å": "none (the nearest is O at 2.84)", "next_site_eV": 0.0, "neighbours_there_Å": "none (the nearest is O at 3.58)", "guest_moves_Å": 5.3, "film's_largest_move_Å": 0.7}], "film's_bonds_changed_at_the_end": "none", "lasting_change_in_the_film_eV": 0.0}}, "cell 3": {"search": "51 pulls and 0 bands met 12 sites and 5 converged saddles, in 1,546 force calls, until nothing was left to try.", "barrier_eV": {"r²SCAN": 2.28, "r²SCAN+rVV10": 2.27, "PBEsol": 1.85, "HSE06": 2.28, "DD-PBE0": 2.41}, "r²SCAN": {"lowest_site": {"film's_bonds_changed": "none", "neighbours_Å": "none (the nearest is O at 3.30)", "guest's_Bader_charge_e": 0.14, "cell's_moment_μB": 3.0, "guest's_Hirshfeld_moment_μB": 2.44, "highest_filled_level": {"over_the_film's_valence_edge_eV": 3.39, "share_on_the_guest": 0.74}, "lowest_empty_level": {"over_the_film's_valence_edge_eV": 5.5, "share_on_the_guest": 0.72}, "film's_strain_energy_eV": 0.03, "atoms_within_3.6_Å_of_the_guest_xyz": "O -1.36 0.99 -2.84; O 2.44 2.00 -1.00; O -1.96 -0.21 2.79; O 1.16 -0.57 3.16"}, "highest_top": {"distance_from_the_lowest_site_Å": 2.9, "film's_bonds_changed_since_then": "none", "neighbours_Å": "O 2.68, Si 2.78", "guest's_Bader_charge_e": 0.3, "cell's_moment_μB": 3.0, "guest's_Hirshfeld_moment_μB": 2.04, "highest_filled_level": {"over_the_film's_valence_edge_eV": 3.65, "share_on_the_guest": 0.62}, "lowest_empty_level": {"over_the_film's_valence_edge_eV": 5.07, "share_on_the_guest": 0.73}, "film's_strain_energy_eV": 1.4, "atoms_within_3.6_Å_of_the_guest_xyz": "O -1.14 0.66 2.33; Si 1.02 -0.77 -2.47; O 0.14 -2.08 -1.89; O 1.80 0.67 -2.19; O -0.49 2.77 0.95; O -0.74 -2.06 2.34; O 0.70 2.96 -1.31; Si -0.79 -0.69 3.19; O 0.71 -3.27 0.37; Si -0.87 2.27 2.41; O -0.15 -0.27 -3.48"}, "hops": [{"top_eV": 2.28, "neighbours_at_the_top_Å": "O 2.68, Si 2.78", "next_site_eV": 0.27, "neighbours_there_Å": "none (the nearest is O at 3.09)", "guest_moves_Å": 5.9, "film's_largest_move_Å": 0.2}, {"top_eV": 2.09, "neighbours_at_the_top_Å": "none (the nearest is O at 2.80)", "next_site_eV": 0.55, "neighbours_there_Å": "none (the nearest is O at 3.07)", "guest_moves_Å": 11.3, "film's_largest_move_Å": 0.3, "lesser_sites_passed": 2}], "film's_bonds_changed_at_the_end": "none", "lasting_change_in_the_film_eV": 0.0}}, "cell 4": {"search": "53 pulls and 1 bands met 11 sites and 3 converged saddles, in 1,565 force calls, until nothing was left to try.", "barrier_eV": {"r²SCAN": 1.2, "r²SCAN+rVV10": 1.13, "PBEsol": 0.99, "HSE06": 1.28, "DD-PBE0": 1.22}, "r²SCAN": {"lowest_site": {"film's_bonds_changed": "none", "neighbours_Å": "none (the nearest is O at 3.67)", "guest's_Bader_charge_e": 0.09, "cell's_moment_μB": 3.0, "guest's_Hirshfeld_moment_μB": 2.65, "highest_filled_level": {"over_the_film's_valence_edge_eV": 3.1, "share_on_the_guest": 0.83}, "lowest_empty_level": {"over_the_film's_valence_edge_eV": 5.55, "share_on_the_guest": 0.78}, "film's_strain_energy_eV": 0.0}, "highest_top": {"distance_from_the_lowest_site_Å": 5.5, "film's_bonds_changed_since_then": "none", "neighbours_Å": "none (the nearest is O at 2.91)", "guest's_Bader_charge_e": 0.16, "cell's_moment_μB": 3.0, "guest's_Hirshfeld_moment_μB": 2.32, "highest_filled_level": {"over_the_film's_valence_edge_eV": 3.9, "share_on_the_guest": 0.63}, "lowest_empty_level": {"over_the_film's_valence_edge_eV": 5.44, "share_on_the_guest": 0.72}, "film's_strain_energy_eV": 0.38, "atoms_within_3.6_Å_of_the_guest_xyz": "O 2.01 -1.16 -1.75; O -2.55 0.14 1.60; O 2.98 0.80 0.17; O -1.54 2.53 0.96; Si 3.19 -0.30 -1.03; O -2.43 -2.28 0.65; Si -2.88 1.61 1.04; O -2.33 -1.82 -2.00"}, "hops": [{"top_eV": 1.2, "neighbours_at_the_top_Å": "none (the nearest is O at 2.91)", "next_site_eV": 0.47, "neighbours_there_Å": "none (the nearest is O at 3.13)", "guest_moves_Å": 8.8, "film's_largest_move_Å": 0.4}, {"top_eV": 0.83, "neighbours_at_the_top_Å": "none (the nearest is O at 2.84)", "next_site_eV": 0.0, "neighbours_there_Å": "none (the nearest is O at 3.67)", "guest_moves_Å": 6.3, "film's_largest_move_Å": 0.4}], "film's_bonds_changed_at_the_end": "none", "lasting_change_in_the_film_eV": 0.0}}}, "doubts": ["Some of these results are doubtful; see the notes after them."], "notes_on_the_results": {"doubts": ["At the highest top in cell 1, in r²SCAN, r²SCAN+rVV10, PBEsol, HSE06 and DD-PBE0, much of the spin lies in the film, away from the guest.", "At the highest top in cell 2, in PBEsol, much of the spin lies in the film, away from the guest."]}, "run_times": ["further relaxations at one charge, in r²SCAN at the searches' cutoff, in our DFT code, 4 runs (109 atoms): 107 to 176 s each on one H200.", "a stretch of the search for hops, in r²SCAN at the searches' cutoff, in our DFT code, 4 runs (109 atoms): 254 to 801 s each on one H200.", "single points in r²SCAN, with the search for lower states, in our DFT code, 8 runs (108 to 109 atoms): 94 to 530 s each on 8 vCPUs (AMD EPYC).", "single points in r²SCAN, then r²SCAN+rVV10, then PBEsol, with the search for lower states, in our DFT code, 9 runs (109 atoms): 184 to 454 s each on 8 vCPUs (AMD EPYC).", "single points in HSE06, then DD-PBE0, with the search for lower states, in our DFT code, 9 runs (109 atoms): 24 to 38 s each on one H200.", "relaxations of the film with the guest taken out, in r²SCAN at the searches' cutoff, in our DFT code, 4 runs (108 atoms): 63 to 133 s each on 4 vCPUs (AMD EPYC)."]}